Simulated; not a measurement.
{"formula": "USCl3", "space_group": "Imma", "property": "altermagnetism and spin splitting", "method": {"name": "r²SCAN+rVV10", "program": "dft", "known_error": "Its classing of a given order agreed with a second analysis for all 137 antiferromagnets in our tests, so it is as sure as the calculated order and structure."}, "notes": ["The values leave out spin–orbit coupling.", "The remaining notes are on the crystal's structure and ground state.", "A partly filled 5f shell has several states in r²SCAN, and a calculation can end in one that is up to 0.1 eV per atom above the lowest, with another gap and another ranking of the magnetic orders. In our tests against measurement, r²SCAN bound uranium's fluorides and chlorides too strongly, by 0.06 to 0.24 eV per atom, and most at its highest valences.", "The moments on uranium are the spins alone, without the orbital moment, which opposes the spin and is usually as large or larger. The real moments on uranium, and their order, may be quite different, or they may vanish.", "r²SCAN puts the filled 5f levels of uranium too high and the empty ones too low, so the real gap may be much wider than r²SCAN's, as it was by 1.5 to 2 eV in our tests of three dioxides.", "With spin–orbit coupling a gap in r²SCAN+rVV10 is usually too narrow, so it needn't be nearer the real one than the gap without.", "r²SCAN+rVV10 can choose the wrong magnetic order, or give one to a crystal that really has none."], "values": {"is_altermagnet": false, "largest_spin_moment_within_a_sphere_μB": 1.14, "best_other_order_less_best_altermagnet_meV_per_magnetic_atom": -0.9}, "structure": {"cell": {"a": 8.015, "b": 8.616, "c": 8.245}, "sites": [["U", "4c", 0.25, 0.25, 0.25], ["S", "4e", 0, 0.25, 0.0582], ["Cl", "4e", 0, 0.25, 0.4665], ["Cl", "8g", 0.25, 0.5389, 0.25]], "relaxed_in": "r²SCAN+rVV10", "starting_structure": "a calculated one from the Alexandria database"}, "ground_state": {"method": "r²SCAN+rVV10", "program": "dft", "energy_above_hull_meV_per_atom": 143, "magnetic_order": "antiferromagnetic"}, "notes_on_the_results": {"notes": ["In the calculated order, spins are opposed in all of the U–U pairs at 4.01 Å. The real crystal's pattern can be another.", "It isn't an altermagnet, since a translation takes one spin's atoms to the other's, which makes the two spins' bands the same at every k-point. Of the orders that were searched, the best altermagnet lies 0.9 meV per U higher. That compares the best order of each sort on the structure and k-points of the search's rougher runs, and so leaves out what each gains by relaxing."]}}